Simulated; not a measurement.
{"material": "amorphous SiO₂/largely crystalline HfO₂ with an oxide layer of 75% C and 25% Ag", "family": "dipole layers between amorphous silica and largely crystalline hafnia", "design": {"dopant": "C", "codopant": "Ag", "share": 25}, "added_cations_1e14_per_cm2": {"Ag": 1.81, "C": 5.44}, "method": "Learned potentials made this structure. NEP89 quenched the two films, and PET-MAD relaxed them, and then, with every mass set to 25 u, melted the middle of the stack at 5000 K, held it at 3200 K for 4.5 ps, cooled it to 1400 K in 9 ps and then to 100 K, and relaxed it. r²SCAN at 500 eV (PAW, Γ point, dipole correction) then relaxed it for up to 12 steps, towards 0.12 eV/Å. Atoms tagged 0 stayed where the potentials put them, and those tagged 2 moved as one body. The undoped stacks' and crystalline oxides' values were calculated beforehand in the DFT code, with the same PAW files. A threshold shift is the vacuum step of a blank, which is the same stack with a layer of HfO₂, less this stack's. In trials with C alone, no chain of bonds joined the silica to the hafnia in 12 of 16 cells. The shift of such a cell is that of two separate faces with the oxide between them, and not of a bonded gate stack. About half of the carbon was free CO₂.", "check_against_measurements": "This method missed its check: for six elements, differences between mean shifts were 0.32 V off, where 0.25 was allowed and predicting no change gives 0.44. That supports a large change's direction, and not its size. The other quantities are unchecked. No measured shift was compared for Ag. No measured shift was compared for C.", "limits": "There is no silicon channel, gate metal or fixed charge, and the layer was put at the interface by hand. The potentials have no explicit long-range electrostatics. PET-MAD's energies favour large dipoles more than r²SCAN's do, so it probably exaggerates differences between layers. The slab's free faces can set its gap. The melt's height is fixed by an assumed volume for each oxide, which the added thickness mostly repeats.", "note": "This is one small glass. Its step scatters from glass to glass by 0.6 to 1.2 V, depending on the layer, so only the mean of many is a prediction. A state's shares are as the DFT code divides it among the atoms, and another division would give other shares.", "zero_of_the_shifts": "The blank only adds HfO₂ to HfO₂, which should shift nothing, yet its vacuum step lies 0.26 ± 0.05 V from that of the stack with no layer, for an unknown cause. So the zero of these shifts is unsure by about that much, and those from the blank were mostly more negative than the measured ones.", "threshold_shift_of_all_cells_V": {"mean": -0.97, "standard_error": 0.121, "cells": 117, "mean_from_the_stack_with_no_layer": -0.696}, "r2SCAN": {"vacuum_step_hafnia_less_silica_eV": 0.789, "slab_gap_eV": 2.258, "highest_filled_state_shares": {"O": 0.58, "Si": 0.0, "Hf": 0.01, "C": 0.01, "Ag": 0.4}, "lowest_empty_state_shares": {"O": 0.64, "Si": 0.19, "Hf": 0.0, "C": 0.02, "Ag": 0.14}, "threshold_shift_V": -2.412, "largest_force_left_eV_per_angstrom": 0.392, "dopants": {"Ag": {"effective_coordination_number": 3.17, "oxygen_bond_angstrom": 2.318, "share_of_its_oxygens_on_Si": 0.2, "share_of_its_oxygens_on_Hf": 0.4}, "C": {"effective_coordination_number": 2.31, "oxygen_bond_angstrom": 1.202, "share_of_its_oxygens_on_Si": 0.0, "share_of_its_oxygens_on_Hf": 0.43}}, "Si_O_Si_bridges": 48, "oxygens_on_one_Si": 0, "O_O_bonds": 0}, "structure_from_the_learned_potentials": {"cell_angstrom": [10.5, 10.5, 30.0], "elements": "O Si O Si O O O Si Si Si Si O O O O O O O Si O O O O O O O O Si Si O O O Si Si Si Si O O O O O Si O Si Si O O Si O O O Si Si Si O O Si O O O O O O O O O O Si Si O O Si O O O O Hf O Hf O Hf O O O O O O O Hf O O O O Hf O Hf Hf Hf Hf Hf O O O O O O O O Hf Hf O O O O O O O O Hf Hf O O Hf O Hf O O Hf O Hf O Hf O O Hf O Hf O Hf Hf O Hf O O O O C C O O C C C O O O O O C O O Ag Ag O O", "tags": "111000110111011110001100110111010010110011110001111000000001000001000001122112111111121221121221221122221211112111222112122222222112112122121122111111111111111111111", "positions_angstrom": [[2.714, 3.35, 15.285], [3.449, 2.304, 12.075], [6.505, 2.357, 10.116], [8.991, 2.382, 6.465], [5.299, 9.043, 7.364], [9.316, 6.219, 5.379], [2.415, 1.268, 12.813], [8.881, 0.835, 11.604], [4.609, 7.704, 7.947], [2.092, 4.881, 11.45], [6.382, 2.416, 11.741], [1.775, 0.163, 10.488], [9.418, 9.768, 7.726], [10.368, 1.359, 12.038], [7.15, 5.295, 9.883], [2.922, 6.312, 11.43], [4.358, 5.158, 9.644], [3.86, 3.095, 8.252], [1.38, 1.75, 6.824], [6.755, 5.609, 5.371], [2.952, 3.828, 12.354], [4.504, 7.712, 9.584], [10.026, 8.776, 5.378], [5.055, 3.831, 6.112], [6.423, 3.97, 12.145], [8.747, 1.07, 10.008], [8.08, 2.36, 7.819], [4.344, 6.464, 10.614], [9.784, 5.882, 11.586], [10.059, 7.345, 12.203], [10.437, 7.407, 7.576], [7.645, 1.58, 12.347], [5.292, 5.45, 6.045], [2.692, 6.386, 6.396], [2.722, 1.001, 9.495], [8.342, 5.941, 9.004], [8.266, 5.697, 12.238], [9.656, 5.722, 9.976], [0.071, 2.704, 6.737], [8.96, 0.892, 5.76], [1.955, 4.357, 9.908], [1.257, 0.49, 11.984], [0.572, 5.008, 12.042], [10.17, 8.813, 11.596], [9.948, 10.167, 6.228], [8.339, 5.241, 7.564], [8.464, 3.611, 5.546], [7.502, 1.548, 9.092], [8.843, 9.724, 11.885], [0.871, 9.492, 12.462], [4.987, 1.938, 12.434], [4.161, 2.634, 6.73], [5.199, 0.071, 7.879], [8.218, 5.172, 5.945], [0.951, 0.298, 6.226], [2.693, 2.35, 6.058], [10.4, 7.28, 5.946], [2.547, 5.174, 7.489], [3.906, 0.121, 8.857], [10.345, 8.686, 9.984], [8.208, 7.57, 8.845], [5.4, 6.366, 7.412], [3.919, 6.022, 5.362], [6.625, 0.3, 8.586], [1.715, 1.569, 8.387], [3.355, 2.108, 10.485], [4.995, 1.237, 6.753], [9.597, 8.398, 8.576], [3.162, 4.442, 8.817], [3.12, 7.67, 7.29], [1.366, 6.71, 5.544], [6.846, 5.351, 11.469], [7.842, 8.986, 15.519], [1.85, 9.712, 24.634], [1.851, 6.215, 24.638], [5.412, 2.74, 20.964], [3.996, 4.454, 20.489], [1.848, 2.712, 24.635], [1.384, 2.726, 19.348], [8.113, 6.21, 20.833], [6.645, 2.73, 19.33], [5.354, 4.505, 19.017], [5.362, 1.032, 19.023], [2.593, 4.427, 18.892], [7.805, 4.495, 18.951], [4.255, 4.465, 22.625], [5.403, 9.69, 20.898], [9.504, 4.47, 22.624], [3.001, 7.963, 24.21], [8.132, 9.731, 20.7], [2.881, 9.777, 20.741], [9.508, 7.962, 22.625], [2.885, 6.173, 20.734], [2.997, 0.963, 24.207], [6.776, 0.965, 22.821], [1.454, 9.886, 19.264], [0.415, 9.713, 23.105], [5.666, 6.214, 23.109], [6.652, 9.774, 19.177], [9.174, 7.971, 20.497], [9.501, 0.969, 22.622], [1.53, 4.465, 22.82], [9.541, 9.717, 24.573], [9.539, 2.717, 24.575], [5.402, 6.208, 21.012], [9.543, 6.214, 24.58], [2.601, 1.016, 18.909], [1.063, 6.846, 17.129], [4.021, 0.978, 20.486], [9.227, 4.468, 20.487], [6.78, 4.466, 22.819], [0.162, 9.621, 20.852], [2.863, 2.72, 20.758], [5.241, 7.818, 18.994], [4.251, 0.964, 22.625], [7.102, 6.214, 24.638], [4.292, 9.715, 24.582], [0.162, 6.259, 20.909], [6.633, 6.212, 19.416], [8.247, 0.965, 24.206], [0.809, 9.1, 17.279], [4.292, 6.212, 24.578], [8.251, 7.964, 24.209], [1.535, 7.964, 22.819], [2.997, 4.462, 24.209], [7.099, 2.716, 24.636], [6.782, 7.963, 22.821], [5.662, 2.716, 23.108], [7.101, 9.713, 24.635], [9.211, 0.982, 20.475], [4.462, 9.53, 13.368], [5.663, 9.713, 23.11], [0.143, 2.736, 20.977], [0.121, 1.031, 19.043], [0.412, 2.715, 23.106], [8.107, 2.737, 20.768], [8.249, 4.465, 24.208], [1.526, 0.964, 22.818], [1.435, 6.086, 19.286], [0.414, 6.215, 23.109], [7.822, 1.028, 18.953], [3.949, 7.983, 20.523], [4.257, 7.97, 22.628], [4.289, 2.714, 24.577], [5.851, 8.019, 15.712], [5.622, 6.411, 11.641], [1.968, 3.02, 16.095], [0.575, 7.907, 17.606], [10.398, 7.714, 18.762], [7.74, 7.927, 19.019], [5.562, 3.964, 16.385], [8.677, 5.042, 16.164], [6.731, 8.863, 16.116], [0.109, 4.428, 19.02], [5.277, 5.004, 15.974], [3.433, 9.984, 15.398], [8.611, 3.969, 15.729], [8.717, 6.126, 16.572], [3.958, 9.754, 14.384], [6.462, 9.63, 17.134], [1.207, 2.689, 16.91], [4.025, 7.98, 17.047], [7.844, 7.568, 13.9], [5.876, 2.919, 16.792], [2.456, 7.99, 19.05]]}, "structure_after_r2SCAN": {"cell_angstrom": [10.5, 10.5, 30.0], "elements": "O Si O Si O O O Si Si Si Si O O O O O O O Si O O O O O O O O Si Si O O O Si Si Si Si O O O O O Si O Si Si O O Si O O O Si Si Si O O Si O O O O O O O O O O Si Si O O Si O O O O Hf O Hf O Hf O O O O O O O Hf O O O O Hf O Hf Hf Hf Hf Hf O O O O O O O O Hf Hf O O O O O O O O Hf Hf O O Hf O Hf O O Hf O Hf O Hf O O Hf O Hf O Hf Hf O Hf O O O O C C O O C C C O O O O O C O O Ag Ag O O", "tags": "111000110111011110001100110111010010110011110001111000000001000001000001122112111111121221121221221122221211112111222112122222222112112122121122111111111111111111111", "positions_angstrom": [[4.016, 2.734, 15.246], [3.454, 2.251, 12.088], [6.5, 2.341, 10.106], [8.991, 2.382, 6.465], [5.299, 9.043, 7.364], [9.316, 6.219, 5.379], [2.429, 1.2, 12.804], [8.894, 0.827, 11.599], [4.609, 7.704, 7.947], [2.13, 4.853, 11.467], [6.369, 2.38, 11.734], [1.772, 0.134, 10.482], [9.418, 9.768, 7.726], [10.384, 1.328, 12.027], [7.148, 5.278, 9.855], [2.962, 6.278, 11.442], [4.366, 5.164, 9.621], [3.86, 3.095, 8.252], [1.38, 1.75, 6.824], [6.755, 5.609, 5.371], [2.963, 3.778, 12.368], [4.508, 7.707, 9.578], [10.026, 8.776, 5.378], [5.055, 3.831, 6.112], [6.324, 3.941, 12.103], [8.76, 1.085, 10.001], [8.08, 2.36, 7.819], [4.368, 6.456, 10.614], [9.803, 5.817, 11.549], [9.966, 7.297, 12.134], [10.437, 7.407, 7.576], [7.666, 1.599, 12.332], [5.292, 5.45, 6.045], [2.692, 6.386, 6.396], [2.714, 0.987, 9.505], [8.342, 5.941, 9.004], [8.318, 5.46, 12.175], [9.673, 5.692, 9.932], [0.071, 2.704, 6.737], [8.96, 0.892, 5.76], [1.975, 4.34, 9.918], [1.256, 0.432, 11.99], [0.608, 4.995, 12.028], [10.126, 8.782, 11.596], [9.948, 10.167, 6.228], [8.339, 5.241, 7.564], [8.464, 3.611, 5.546], [7.508, 1.544, 9.096], [8.822, 9.722, 11.846], [0.85, 9.434, 12.438], [4.992, 1.85, 12.412], [4.161, 2.634, 6.73], [5.199, 0.071, 7.879], [8.218, 5.172, 5.945], [0.951, 0.298, 6.226], [2.693, 2.35, 6.058], [10.4, 7.28, 5.946], [2.547, 5.174, 7.489], [3.906, 0.121, 8.857], [10.341, 8.674, 9.976], [8.208, 7.57, 8.845], [5.4, 6.366, 7.412], [3.919, 6.022, 5.362], [6.625, 0.3, 8.586], [1.715, 1.569, 8.387], [3.348, 2.092, 10.49], [4.995, 1.237, 6.753], [9.597, 8.398, 8.576], [3.162, 4.442, 8.817], [3.12, 7.67, 7.29], [1.366, 6.71, 5.544], [6.847, 5.293, 11.446], [8.29, 8.594, 15.26], [2.584, 9.34, 24.343], [2.585, 5.843, 24.347], [6.146, 2.386, 20.675], [4.751, 4.084, 20.184], [2.583, 2.34, 24.344], [2.138, 2.354, 19.07], [8.845, 5.844, 20.532], [7.407, 2.348, 19.066], [6.107, 4.12, 18.69], [6.104, 0.68, 18.76], [3.345, 4.052, 18.598], [8.573, 4.124, 18.652], [4.989, 4.093, 22.334], [6.129, 9.325, 20.616], [10.239, 4.098, 22.333], [3.735, 7.591, 23.919], [8.86, 9.352, 20.434], [3.608, 9.399, 20.442], [10.243, 7.59, 22.334], [3.62, 5.806, 20.424], [3.732, 0.591, 23.916], [7.51, 0.593, 22.53], [2.186, 9.524, 18.97], [1.149, 9.341, 22.814], [6.4, 5.842, 22.818], [7.375, 9.396, 18.924], [9.906, 7.603, 20.21], [10.236, 0.597, 22.331], [2.264, 4.093, 22.529], [10.276, 9.345, 24.282], [10.274, 2.345, 24.284], [6.135, 5.814, 20.709], [10.277, 5.842, 24.289], [3.348, 0.64, 18.615], [1.776, 6.47, 16.815], [4.752, 0.612, 20.204], [9.978, 4.103, 20.193], [7.514, 4.094, 22.528], [0.891, 9.245, 20.545], [3.6, 2.353, 20.474], [6.0, 7.453, 18.735], [4.986, 0.592, 22.334], [7.836, 5.842, 24.347], [5.026, 9.343, 24.291], [0.897, 5.881, 20.606], [7.377, 5.844, 19.122], [8.981, 0.593, 23.915], [1.515, 8.721, 16.995], [5.026, 5.84, 24.287], [8.986, 7.592, 23.918], [2.269, 7.592, 22.528], [3.732, 4.09, 23.918], [7.833, 2.344, 24.345], [7.516, 7.591, 22.53], [6.396, 2.344, 22.817], [7.835, 9.341, 24.344], [9.955, 0.602, 20.188], [4.64, 9.155, 12.806], [6.397, 9.341, 22.818], [0.883, 2.369, 20.679], [0.865, 0.663, 18.751], [1.146, 2.343, 22.814], [8.858, 2.366, 20.484], [8.984, 4.093, 23.917], [2.26, 0.592, 22.527], [2.174, 5.704, 18.989], [1.148, 5.843, 22.818], [8.569, 0.634, 18.678], [4.689, 7.609, 20.235], [4.991, 7.598, 22.336], [5.023, 2.342, 24.286], [6.216, 7.826, 15.431], [5.663, 6.394, 11.609], [3.111, 2.512, 15.929], [1.285, 7.522, 17.315], [11.126, 7.317, 18.468], [8.49, 7.573, 18.711], [6.899, 3.384, 16.048], [9.742, 4.696, 16.044], [7.186, 8.596, 15.865], [0.859, 4.053, 18.714], [6.721, 4.364, 15.461], [3.955, 9.875, 14.905], [9.998, 3.61, 15.729], [9.437, 5.793, 16.289], [4.31, 9.505, 13.866], [6.972, 9.348, 16.888], [2.174, 2.29, 16.584], [4.503, 7.74, 16.829], [7.808, 6.83, 14.024], [7.101, 2.376, 16.595], [3.205, 7.623, 18.736]]}, "run_times": ["melt and quench of 2 cells with the learned potential PET-MAD, 64 runs (165 atoms): 2,186 to 5,695 s each on 4 vCPUs (AMD EPYC, Intel Xeon).", "r²SCAN relaxation, 126 runs (165 atoms): 220 to 1,682 s each on 16 vCPUs (AMD EPYC, Intel Xeon).", "HSE06 single point, 4 runs (165 atoms): 579 to 944 s each on 16 vCPUs (AMD EPYC, Intel Xeon)."]}